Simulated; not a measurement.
{"formula": "MnPtCuZn", "space_group": "F-43m", "property": "magnetic ground state among collinear orders", "method": {"name": "r²SCAN", "program": "dft", "known_error": "On metals of V to Ni other than oxides and halides in our tests, it told rightly whether a magnet has a net moment or is an antiferromagnet in 82 of 96, made strong magnets' net moments 14% too large on average, and gave moments to 13 of 22 that have no magnetic order. Its competing phases and elements may have used any of our builds. Put on one zero, their energies agreed within 0.13 meV per atom in nine of ten, but about one magnetic run in fifty ended in another state."}, "notes": ["The moments are spins alone, and a site's is that within a sphere whose radius is about 0.4 of its atom's shortest bond.", "The values with spin–orbit coupling rest on a further run, with no atom moved and the spins started along c. All the others leave it out.", "Plain r²SCAN's moments in the antiferromagnetic metals that we tested were about right where the measured ones are large, but 1 to 2 μB too high where those are about 2 μB or less. Plain r²SCAN also gives moments, small or large, to many metals that have no magnetic order."], "caution": "Some of these results are doubtful; see the notes after them.", "values": {"magnetic_order": "antiferromagnetic", "kind_of_order_is_decided_in_this_method": true, "net_moment_μB_per_formula_unit": 0.0, "site_moments_μB": {"Mn": [3.97, -3.97]}, "with_spin_orbit": {"sizes_of_spin_moments_μB": {"Mn": 3.97}}, "without_it_on_the_same_k_points": {"sizes_of_spin_moments_μB": {"Mn": 3.97}}, "list_of_orders": [{"order": "the ground state's order (spins opposed in half of the Mn–Mn pairs at 4.26 Å and all at 6.02 Å)", "energy_meV_per_magnetic_atom": -67}, {"order": "parallel spins", "energy_meV_per_magnetic_atom": 0}, {"order": "spins opposed in 2/3 of the Mn–Mn pairs at 4.26 Å and 1/3 at 6.02 Å", "energy_meV_per_magnetic_atom": 54}, {"order": "spins opposed in 2/3 of the Mn–Mn pairs at 4.26 Å and none at 6.02 Å", "energy_meV_per_magnetic_atom": 109}]}, "structure": {"cell": {"a": 6.023}, "sites": [["Mn", "4a", 0, 0, 0], ["Pt", "4b", 0.5, 0.5, 0.5], ["Cu", "4c", 0.25, 0.25, 0.25], ["Zn", "4d", 0.75, 0.75, 0.75]], "relaxed_in": "r²SCAN", "starting_structure": "a calculated one from the Open Quantum Materials Database"}, "ground_state": {"method": "r²SCAN", "program": "dft", "energy_above_hull_meV_per_atom": 74}, "notes_on_the_results": {"notes": ["By their coarse meshes of k-points, the list's energies can be several meV off.", "Spins are opposed in half of the Mn–Mn pairs at 4.26 Å and in all at 6.02 Å. The spins form alternating (111) layers, 3.5 Å apart.", "This is the lowest state found from four collinear starts. The list's distances and energies, per Mn, are from rougher runs with fewer k-points, on the structure relaxed from parallel spins. With the two compared states relaxed and with the full k-points, this state lies 82 meV per Mn below parallel spins.", "In its magnetic order, a distortion strains the crystal by up to 0.3%, which is averaged out in the structure that is given."]}}